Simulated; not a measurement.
{"formula": "YF3", "space_group": "P6_3/m", "property": "point defect", "of": {"defect": "interstitial F"}, "method": {"name": "r²SCAN supercell at one k-point, searched from several starting structures in PBEsol, relaxed in VASP, given its energies by single points in our DFT code, corrected for its size, and set against HSE06's band edges", "program": "VASP 6.6.1 for the supercells' structures, with our DFT code for their energies, our DFT code for the band edges and the permittivity, and pydefect 0.10.1 for the correction", "known_error": "This sort of defect wasn't checked systematically, but donors' levels deeper than 0.1 eV were 0.4 eV from measured ones on average, and anion vacancies' 0.6 eV; formation energies were 0.5 eV off for Schottky and Frenkel pairs, nearly all in halides, and a like calculation of neutral oxygen vacancies was 0.8 eV off. All those tests but the oxygen vacancies' had VASP's energies for the supercells, and not our DFT code's. The cells weren't relaxed again in our DFT code, which would usually change the energies only slightly. A capture's relaxation and emission peak are more sensitive to that."}, "notes": ["Charges from +1 to −1 were calculated, in a supercell of 72 atoms whose images lie 10.2 Å apart. There, at one mean-value k-point, away from Γ, VASP relaxed eleven defect structures with PBEsol, and then, with r²SCAN, the best at each charge that the defect held. A relaxation stops, often at its first step in the second functional, once it is predicted to gain under 4 meV more in the first or 8 meV in the second, and that gain is counted. One that runs out of steps may have up to 50 meV left. The size correction (after Kumagai and Oba) uses a static permittivity of 6.4 to 9.0 by axis.", "The remaining notes are on the crystal's structure and ground state.", "The gap of a halide in r²SCAN is typically 25 to 35% too narrow, by our tests."], "caution": "Some of these results are doubtful; see the notes after them.", "structure": {"cell": {"a": 5.872, "c": 3.576}, "sites": [["Y", "2c", "1/3", "2/3", 0.25], ["F", "6h", 0.4053, 0.0855, 0.25]], "relaxed_in": "r²SCAN", "starting_structure": "a calculated one from the Open Quantum Materials Database"}, "values": {"host_band_gap_eV": 10.43, "stable_charges": [1, 0, -1], "transition_levels": [{"charges": "+1/0", "above_valence_band_eV": 1.37, "below_conduction_band_eV": 9.06}, {"charges": "0/-1", "above_valence_band_eV": 4.18, "below_conduction_band_eV": 6.25}], "formation_energy_with_fermi_level_at_valence_band_top_eV": {"+1": 0.67, "0": 2.04, "-1": 6.22}, "formation_energy_with_fermi_level_in_mid_gap_eV": 1.01, "growth_for_these_energies": {"favours_the_defect": "most", "chemical_potentials_from_elements_at_0_K_eV": {"F": -1.09}, "in_equilibrium_with": ["F₂ gas at 1000 K and 1 bar"]}, "opposite_growth": {"chemical_potentials_from_elements_at_0_K_eV": {"F": -5.96}, "in_equilibrium_with": ["elemental Y"], "adds_to_formation_energy_eV": 4.87}, "unpaired_electrons": {"+1": 0, "0": 1, "-1": 0}, "capture_of_a_carrier": {"charge_before": 0, "captures": "electron", "zero_phonon_line_eV": 6.25, "relaxation_energy_eV": 2.4, "mean_phonon_energy_meV": 39, "huang_rhys_factor": 62.1, "classical_barrier_to_nonradiative_capture_eV": 1.55, "emission_peak_if_radiative_eV": 3.85, "emission_width_at_300_K_eV": 0.9}}, "ground_state": {"method": "r²SCAN", "program": "our DFT code", "energy_above_hull_meV_per_atom": 18, "magnetic_order": "none"}, "notes_on_the_results": {"notes": ["Aligned by the mean electrostatic potential, HSE06's valence-band top lies 1.07 eV below r²SCAN's, and its conduction-band bottom 0.45 eV above r²SCAN's, whose gap is 8.91 eV with the supercell's settings. Unless it is said below, a deep level stays put while those edges move, so its depth changes by that edge's shift.", "The formation energies and levels are from single points in our DFT code with r²SCAN, at the same k-point, on the structures that VASP relaxed: the perfect cell's and the defect's at charges of +1, 0 and −1. The elements' energies are our DFT code's too, as the chemical potentials are. The structures, the spins, the orbitals that decide which states count and the relaxation that follows a capture are VASP's. So are r²SCAN's own gap and band edges above, and the energy by which the perfect crystal traps a carrier, which therefore compares only roughly with the energies here.", "At a charge of −1, it has 1 Y at 2.05 Å and 4 F at 2.28 to 2.36 Å. At a charge of 0, with one unpaired electron and 78% of the atoms' spin on one F, it has 4 F at 2.09 to 2.53 Å. At a charge of +1, it has 2 F at 1.65 to 1.74 Å.", "From its element at 0 K, whatever else that would form, it costs 1.09 eV less.", "At a charge of 0 the defect can capture an electron from the conduction-band bottom, which frees 6.25 eV. The atoms then move, by 5.1 amu^½ Å in mass-weighted distance, and give 2.40 eV to phonons, so the emission peaks at 3.85 eV. Of that relaxation, 0.57 eV is the correction for the cell's size, mostly for the ions' polarisation beyond it. The motion and its forces are only those within the cell. By the forces that set off that motion, the phonons' mean energy is 39 meV, and so the Huang–Rhys factor is 62. That makes the band 0.72 eV wide at half its height in the cold, and 0.90 eV at 300 K. The two states' parabolas cross 1.5 eV up, which is the classical barrier to capture without light. Any error in HSE06's gap passes into these energies. Stiff modes rule the phonons' mean energy, so the Huang–Rhys factor is a lower bound. The electron is taken from its band's edge, though by this method it first traps itself in this crystal, by 0.99 eV, which would lower the zero-phonon line by as much. In our tests in GaN, this method's emission peaks were 0.15 to 0.9 eV too low.", "F₂ is taken as no richer than at 1000 K and 1 bar, and all else is at 0 K. With the Fermi level less than 4.21 eV below the conduction-band bottom its energy is below zero, so it would form until it had pushed the Fermi level back.", "By this method, the last hole at a charge of +1 is bound hardly more deeply, if at all, than one that traps itself in the perfect crystal, which gains 1.77 eV with its self-interaction avoided. So it may belong or pass to the host, and that charge may not be stable. Each charge's spin was chosen at a k-point that splits degenerate levels, and in PBEsol unless another came close there, so a higher one may be the true one. Only the nearest neighbours are listed, so longer bonds may be left out. HSE06 often makes so wide a gap too narrow, by a few tenths of an eV or, in the widest, by over 2 eV, so levels may lie further from one edge or both than is given, and one just inside the true gap may be missed. The edges' error also passes into the formation energies of charged states, and of those with a shallow or localised carrier.", "The remaining notes are on the crystal's structure and ground state.", "The crystal lies 18 meV per atom above another structure of this formula, a measured one (COD 4124705) in space group Pnma."]}, "run_times": {"this_property": ["Our DFT code, r²SCAN single point (8 atoms, 112 k-points): 5 s on 4 vCPUs (AMD EPYC).", "Our DFT code, HSE06 single point with band energies (8 atoms, 96 k-points, bands at 1 k-point): 14 s on 16 vCPUs (AMD EPYC).", "Our DFT code, r²SCAN single point with band energies (8 atoms, 200 k-points, bands at 4 k-points): 6 s on 4 vCPUs (AMD EPYC).", "Our DFT code, r²SCAN DFPT Γ-point phonons, permittivity and Born charges with their ground state (8 atoms, 112 k-points, further k-points of its own for the field's response): 13 s on 16 vCPUs (AMD EPYC).", "pydefect, finite-size charge corrections, 14 runs: 3 s each on 4 vCPUs (AMD EPYC), summing to 42 s.", "Our DFT code, r²SCAN single point, 4 runs (1 k-point): from 16 s (73 atoms, charged cell) to 46 s (73 atoms, spin-polarised) on 4 vCPUs (Intel Xeon), summing to 1.7 min.", "Its runs, timed or not, include those on the perfect crystal, and any on an element, but not those behind its hull of competing phases."]}}